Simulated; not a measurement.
{"title": "A matched pair for the selective deposition of HfO₂: Hf(NEtMe)₄, with no inhibitor, on TiN(100) and on SiO₂", "precursor": "Hf(NEtMe)₄ [tetrakis(ethylmethylamido)hafnium]", "series": ["Selective deposition: Hf(NEtMe)₄ [tetrakis(ethylmethylamido)hafnium], with no inhibitor, on two surfaces. The first is each member in turn, and the second is amorphous SiO₂ with 4.1 OH per nm²", "Selective deposition: each precursor, with no inhibitor, on two surfaces. The first is bare TiN(100), and the second is amorphous SiO₂ with 4.1 OH per nm²"], "method": "Plane-wave PAW DFT, on periodic slabs. Learned potentials quenched any glass and proposed the poses and paths, and r²SCAN+rVV10 refined the lowest, so it gives the structures, bond lengths and charges. The other functionals' energies are single points on those structures, with hybrids only where the slab has a gap. A lower pose or path may exist, and only a few sorts of first reaction were searched.", "known_errors": "Such calculations failed our test of whether they predict a measured selectivity. A kinetic rule, which we fixed beforehand, turned their energies into a call of growth on one surface, on the other, or with no selectivity. It was right for 22 of 50 published cases (44%), where always saying “no selectivity” is right for 25. Of the 25 selective cases it got 6 and had 3 backwards, and it called 9 of the other 25 selective. Where all the functionals agreed it was right for 19 of 38. On 24 further cases it got 11, as does that same guess. This tests the slabs, the energies and that rule together, and says nothing of any one energy's accuracy. The simpler comparisons of rates that are given here weren't tested themselves, and neither they nor the methods' agreement should be read as a forecast of whether or where a film grows. Each surface is one small, ideal patch, which is taken to stay as it is. A rate is that of the most reactive site that was found, however scarce, so a face with few such sites can seem as reactive as one with many. Steps, grain boundaries, dirt, later reactions, the precursor's decomposition in the gas and the growth of nuclei are left out, so a ratio of first steps' rates isn't a film's selectivity. This method's transition states missed our check against measurements: r²SCAN+rVV10 put 18 of 19, mostly of small molecules on silicon and metals, lower against the gas than experiments do, and was off by 0.38 eV on average (76% of their mean size, or 3.7 decades in a rate at 250 °C), and rev-vdW-DF2 by 0.30 eV (59%). A second check judged r²SCAN+rVV10's mean errors by pass marks that we fixed beforehand. Its measurements are mostly of small molecules, and its desorptions mostly of weakly bound ones, near 200 K. The 55 free-energy barriers to desorption from metals were 22% off, mostly too high, which passes, but is no better than guessing one value for all (rev-vdW-DF2 was 30% off, mostly too low, and misses). Without Au and Ag r²SCAN+rVV10's error is 32%, which would miss. The 31 on bare oxides and graphite were 18% off, which passes (rev-vdW-DF2 was 29% off, and misses). The 20 prefactors of desorption were 1.5 decades off, mostly too high, which only just passes, but is no better than guessing one value for all. The 16 free-energy barriers to a first reaction on metals were 26% off, mostly too low, which misses (rev-vdW-DF2 was 26% off, mostly too low, and misses). The 14 free-energy barriers to a layer's decomposition on metals were 51% off, mostly too high, which misses, and is no better than guessing one value for all (rev-vdW-DF2 was 50% off, and misses). The worst was four times too high, in a perfect layer that left its fragments no free site, and 3 more layers gave no value. The 10 chances that a precursor reacts at a collision were 4.2 decades off, too high in 8, which misses, and is no better than guessing one value for all (rev-vdW-DF2 was 4.0 decades off, too high in 8, and misses). About half of those references are our estimates from the dose that saturates a face, whereas the calculation is for its best site. The 12 chances that H₂ or CH₄ reacts at a collision with a metal were 1.6 decades off, too high in 12, which passes (rev-vdW-DF2 was 1.0 decades off, too high in 10, and passes). The 43 full layers' densities were 27% off, which misses. On metals the outcome was right for 42 of 43 molecules that react on heating, and 18 of 27 that leave whole, which misses. Another 5 of its slowest cases hadn't ended. No rate was checked for a precursor of Mo, Ru or Hf, on a native oxide, or for any precursor on a layer. The SiO₂ slab isn't in its lowest form. The values here count from the slab as it was prepared, unless they say otherwise.", "definitions": "Energies are electronic ones, in eV, with no zero-point term. A binding energy, a top and a reaction energy count from the surface and the molecule apart, and are negative where they lie lower. A reaction's top is its highest saddle, or what stands in for one, and its products may lie higher still. Its barrier is that top above the whole molecule's bound state, as it's given. No barrier was searched between that state and the gas or a path's start, so the desorption barrier is taken as the binding's size. A reaction's values are those of the site where its path was followed, and its product may lie lower at another. A table of the fastest reaction's rates takes each method's own fastest at each temperature. A star marks what is bound to the surface, and ·H a molecule or ligand that has taken up a hydrogen.", "rates": {"about": "Rates are by transition-state theory, from each named method's energies on r²SCAN+rVV10's structures, with a value for each temperature. The spread is the range of the methods' logarithms. rev-vdW-DF2 and optB88-vdW are close kin, so their agreement shows little. Gases are ideal, with their translation, rigid rotation, symmetry number and spin. Calculated vibrations are r²SCAN+rVV10's harmonic ones, of the whole molecule and of the surface's light atoms that it engages. A small imaginary one counts as real, and any under 50 cm⁻¹ is raised to that. Estimated vibrations come from a rule of ours, which turns a gas's rigid motions into soft vibrations and is fitted to calculated ones, so their prefactors are only typical ones. On 919 calculated states, most of them outside that fit, it misses the free energy's thermal part by 12% on average (about 13-fold in a rate at 280 °C), and by far more with bulky ligands, so it's shifted to match a like calculated state where there is one. Every site is taken to cover 0.2 nm², to match the calculated one, to ignore its neighbours and to trap each molecule that strikes it while it's empty. Desorption follows from that by detailed balance. “At once” marks a constant over kT/h, about 10¹³ s⁻¹, where this theory fails and no spread is given. A reaction's rate is how fast an unreacted site is converted for good, if that were its only reaction. A product can fall back until its by-product leaves, or until a further step uses it up, which is assumed to take a second. Only the time that a site spends unreacted is counted, so a rate can exceed that step's. A reaction with no barrier, whose product lies below the bound molecule, is taken straight from the gas, with no wait as that molecule, so its rate is an upper limit. An H atom that splits off an arriving molecule on a metal is assumed not to return. The rate includes the wait for a molecule, so it can't exceed the collisions, and methods that all reach that limit may still differ on the barrier. Tunnelling, other conformers and a weakly bound molecule's free gliding are left out, so the spread isn't the whole error. These are single steps on an ideal face, and not rates of growth.", "celsius": [150, 250, 350], "pressures_Pa": {"precursor": 10}}, "surfaces": {"TiN(100)": {"is": "bare TiN(100)", "work_function_eV": {"r²SCAN+rVV10": 2.79}}, "SiO₂": {"is": "amorphous SiO₂ with 4.1 OH per nm²", "note": "This is one patch of 1.5 nm² of one glass, whose sites differ from each other and from other patches'. It has strained small rings, and hollows about 5 Å deep.", "slab's_band_edges_from_the_vacuum_eV": {"r²SCAN+rVV10": {"highest_filled": -8.15, "lowest_empty": -1.93}, "HSE06-D3(BJ)": {"highest_filled": -9.09, "lowest_empty": -1.75}}}}, "precursor_on_the_clean_surfaces": {"TiN(100)": {"cell": "1.16 nm², 104 atoms before the gas, 3×3 k-points and 510 eV", "doubts": ["Some of these results are doubtful; see the notes after them."], "whole_molecule": {"held_by": "1 bond between its Hf and the face's N and 3 bonds between its N and the face's Ti", "shortest_distances_Å": {"its Hf to the face's N": 2.28, "its N to the face's Ti": 2.34}, "its_most_stretched_bond": "Hf–N, by 8%", "bader_charge_of_the_bound_molecule_e": -0.24, "binding_energy_eV": {"r²SCAN+rVV10": -2.88, "rev-vdW-DF2": -2.33, "optB88-vdW": -2.68, "spread": "0.55 eV (19%)"}, "vibrations": "calculated", "desorption": {"log10_prefactor_per_second_at_250_C": 24.7, "log10_rate_constant_per_second": {"r²SCAN+rVV10": [-8.4, -2.0, 2.3], "rev-vdW-DF2": [-1.8, 3.3, 6.7], "optB88-vdW": [-6.0, -0.1, 3.9], "spread": [6.6, 5.3, 4.4]}}}, "fastest_reaction_by_r²SCAN+rVV10_at_250_C": {"equation": "Hf(NEtMe)₄ → C₁₂H₃₁HfN₄* + H*, by C–H scission, on the face's metal atoms", "doubts": ["Some of these results are doubtful; see the notes after them."], "sort": "scission of one of its C–H bonds on the face's metal atoms", "lengths_at_its_top_Å": {"C–H, parting": 1.56}, "bader_charge_of_the_gas's_atoms_at_its_end_e": -1.2, "barrier_eV": {"r²SCAN+rVV10": 1.18, "rev-vdW-DF2": 1.19, "optB88-vdW": 1.19, "spread": "0.01 eV (1%)"}, "top_eV": {"r²SCAN+rVV10": -1.71, "rev-vdW-DF2": -1.15, "optB88-vdW": -1.49, "spread": "0.56 eV (33%)"}, "reaction_energy_eV": {"r²SCAN+rVV10": -2.44, "rev-vdW-DF2": -1.71, "optB88-vdW": -2.13, "spread": "0.73 eV (30%)"}, "vibrations": "calculated", "log10_prefactor_per_second_at_250_C": 13.0, "notes_on_the_results": {"doubts": ["By r²SCAN+rVV10 at 250 °C its H could return within a second, so its rate holds only if that H is carried off.", "On its path the molecule comes near its periodic image, so the values include that contact."]}}, "log10_rate_of_the_fastest_reaction_per_site_per_second": {"r²SCAN+rVV10": [1.0, 3.2, 4.0], "rev-vdW-DF2": [0.8, 3.0, 2.0], "optB88-vdW": [0.8, 3.1, 3.9], "spread": [0.2, 0.2, 2.0]}, "other_reactions": [{"equation": "Hf(NEtMe)₄ → C₁₂H₃₁HfN₄* + H*, by C–H scission, with the H going to the face's N", "doubts": ["Some of these results are doubtful; see the notes after them."], "r²SCAN+rVV10": {"top_eV": -1.65, "reaction_energy_eV": -1.78}, "notes_on_the_results": {"doubts": ["At 250 °C its product mostly falls back.", "On its path the molecule comes near its periodic image, so the values include that contact."]}}, {"equation": "Hf(NEtMe)₄ → Hf(NEtMe)₃* + NEtMe*", "doubts": ["Some of these results are doubtful; see the notes after them."], "r²SCAN+rVV10": {"top_eV": -1.79, "reaction_energy_eV": -2.41}, "notes_on_the_results": {"doubts": ["At 250 °C its product mostly falls back.", "Its top is a saddle that a separate search of ours found, and wasn't converged again here.", "On its path the molecule comes near its periodic image, so the values include that contact."]}}], "notes_on_the_results": {"doubts": ["The bound molecule comes within 2.4 Å of its periodic image, so its energy includes that contact."]}}, "SiO₂": {"cell": "1.45 nm², 101 atoms before the gas, 1×1 k-points and 540 eV", "whole_molecule": {"held_by": "1 bond between its N and the face's Si, 1 bond between its Hf and the face's O and 1 hydrogen bond between its N and the face's H", "shortest_distances_Å": {"its N to the face's Si": 1.88, "its Hf to the face's O": 2.26, "its N to the face's H": 1.71}, "its_most_stretched_bond": "Hf–N, by 10%", "bader_charge_of_the_bound_molecule_e": 0.15, "binding_energy_eV": {"r²SCAN+rVV10": -1.71, "rev-vdW-DF2": -1.52, "optB88-vdW": -1.96, "HSE06-D3(BJ)": -1.72, "ωB97M-V": -1.78, "spread": "0.44 eV (26%)"}, "vibrations": "calculated", "desorption": {"log10_prefactor_per_second_at_250_C": 22.7, "log10_rate_constant_per_second": {"r²SCAN+rVV10": [4.2, 7.7, 10.1], "rev-vdW-DF2": [6.4, 9.5, 11.6], "optB88-vdW": [1.2, 5.3, 8.1], "HSE06-D3(BJ)": [4.0, 7.6, 10.0], "ωB97M-V": [3.2, 7.0, 9.5], "spread": [5.2, 4.2, 3.5]}}}, "fastest_reaction_by_r²SCAN+rVV10_at_250_C": {"equation": "O–H* + Hf(NEtMe)₄ → O–Hf(NEtMe)₃* + HNEtMe, with further changes of bonds", "doubts": ["Some of these results are doubtful; see the notes after them."], "sort": "exchange of its NEtMe with the face's O–H", "reaction_energy_with_the_by_product_in_the_gas_eV": {"r²SCAN+rVV10": -2.05, "rev-vdW-DF2": -2.0, "optB88-vdW": -2.23, "HSE06-D3(BJ)": -2.17, "ωB97M-V": -2.01, "spread": "0.23 eV (11%)"}, "desorption_barrier_of_the_by_product_eV": {"r²SCAN+rVV10": 1.4, "rev-vdW-DF2": 1.27, "optB88-vdW": 1.49, "HSE06-D3(BJ)": 1.35, "ωB97M-V": 1.51, "spread": "0.24 eV (17%)"}, "vibrations": "calculated", "notes_on_the_results": {"doubts": ["No barrier was found on the path to its product, so its rate is an upper limit.", "Bonds other than its own changed too, and the energies include that."]}}, "log10_rate_of_the_fastest_reaction_per_site_per_second": {"r²SCAN+rVV10": [4.1, 4.1, 4.0], "rev-vdW-DF2": [4.1, 4.1, 4.0], "optB88-vdW": [4.1, 4.1, 4.0], "HSE06-D3(BJ)": [4.1, 4.1, 4.0], "ωB97M-V": [4.1, 4.1, 4.0], "spread": [0.0, 0.0, 0.0]}}}, "comparison": {"about": "These are calculated steps on ideal slabs, and no forecast of whether or where a film grows, even where the methods agree. A rule that we built on such steps called 22 of 50 published cases of selective deposition rightly (44%), where always saying “no selectivity” gets 25. What follows comes from the same states as the rates above. The precursor's uptake is how often an empty site gains it for at least a second. Where the bound molecule stays that long, every collision is assumed to count, less any that a calculated saddle before that state turns back. Otherwise it's the collisions times the chance of its likeliest reaction that leaves its central atom there. It has a range where a product can fall back or carry that atom off, or where the whole molecule, if it ignored its neighbours, would fill most sites but leaves within a second, as the further step that uses that state up takes a second or no time. Where r²SCAN+rVV10 has a by-product leave within that second, its calculated exit is the further step, and gives no range.", "log10_of_the_precursor's_uptake_on_TiN(100)_over_that_on_SiO₂": {"r²SCAN+rVV10": [0.0, 0.0, 0.0], "rev-vdW-DF2": [0.0, -0.4, "-2.0 to -0.9"], "optB88-vdW": [0.0, 0.0, -0.1], "spread": [0.0, 0.4, 2.0]}, "at_250_C": "By r²SCAN+rVV10, on TiN(100) the precursor binds by 2.9 eV and stays, and is assumed to be taken up at every collision, which is an upper limit, as any barrier on its way in is left out. On SiO₂ the precursor is taken up by reacting (O–H* + Hf(NEtMe)₄ → O–Hf(NEtMe)₃* + HNEtMe, with further changes of bonds), at about 10^4 s⁻¹. On SiO₂ DFT didn't search for a barrier on the way to that path's start, so the rate may be too high. Its calculated uptake is within tenfold on the two by all 3 methods. It's over 1 s⁻¹ on both by all 3 methods."}, "run_times": {"about": "Measured hours of all the calculations that this pair draws on, most of which other records share. A card is a GPU.", "programs": ["dft", "dft", "PET-MAD-S 1.6.0", "dft-python", "simple-dftd3 1.7"], "r²SCAN+rVV10": {"core_hours": 1051.3}, "rev-vdW-DF2": {"core_hours": 47.88}, "optB88-vdW": {"core_hours": 40.74}, "HSE06-D3(BJ)": {"core_hours": 1.03, "card_hours": 0.02}, "ωB97M-V": {"core_hours": 5.09, "card_hours": 0.04}, "searches, and other runs": {"core_hours": 199.42, "card_hours": 0.06}}}